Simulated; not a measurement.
{"formula": "Ca4Mg3", "space_group": "P6/mmm", "property": "orbital make-up of the electronic states", "method": {"name": "r²SCAN, with Löwdin's projections of the states", "program": "our DFT code", "known_error": "In our tests on 61 crystals, our DFT code and VASP agreed within 0.05 eV on a centre and 1 point on a share nine times in ten, but another choice of orbitals often changes a share by 10 to 60% of itself, and typically moves a centre by 0.1 eV, or by 0.3 for an early metal's d and 0.7 for a metal's p."}, "notes": ["Our DFT code projects the states on free atoms' orbitals, made orthogonal by Löwdin's method, and our own script averages over energy, so counts and shares are approximate.", "Densities of states are of both spins, and are converged to about 5%, except beside narrow peaks and in dips. Those at the Fermi level are averaged over about 0.1 eV, so beside a steep edge they take in its tail.", "The empty d shell of Ca is projected on for the shares, and not for the counts.", "The d shell of Ca is wide enough to take in part of the neighbours' states, so its weight at the Fermi level can be too high."], "caution": "Some of these results are doubtful; see the notes after them.", "values": {"states_at_the_fermi_level_per_eV_per_atom": 0.84, "mean_states_per_eV_per_atom_in_ranges_from_the_fermi_level": {"−1.5 to 0 eV": 0.62, "−0.3 to 0 eV": 0.84, "0 to 0.3 eV": 1.02, "0 to 1.5 eV": 1.03}, "shares_at_the_fermi_level_percent": {"Ca 3d": 52, "the rest": 48}, "states_at_the_fermi_level_per_eV_per_atom_of_its_element": {"Ca 3d": 0.77}}, "structure": {"cell": {"a": 6.362, "c": 6.707}, "sites": [["Ca", "2c", "1/3", "2/3", 0], ["Ca", "2e", 0, 0, 0.2542], ["Mg", "3g", 0.5, 0, 0.5]], "relaxed_in": "r²SCAN", "starting_structure": "a calculated one from the Alexandria database"}, "ground_state": {"method": "r²SCAN", "program": "our DFT code", "energy_above_hull_meV_per_atom": 58, "magnetic_order": "none"}, "notes_on_the_results": {"notes": ["This analysis names no shell of its elements.", "Within 1.5 eV of the Fermi level the density of states, per eV and atom and averaged over about 0.1 eV, is highest (1.22) at +0.70 eV. Within 1.5 eV of the Fermi level it is lowest (0.46) at −0.45 eV.", "The rest of the states lies in shells that aren't named, such as most elements' outer s, or in no orbital, as between the atoms. At the Fermi level it is so large that the named shells are a poor description. Most metals' empty p shells aren't projected on, so their neighbours' counts and shares take in part of that weight.", "The remaining notes are on the crystal's structure and ground state.", "Another structure of this formula, one from Alexandria in space group R-3, lies 23 meV per atom below the crystal."]}, "run_times": {"this_property": ["Our DFT code, r²SCAN single point with density of states (7 atoms, 294 k-points, 1,440-point k-mesh for the density of states): 33 s on 4 vCPUs (Intel Xeon)."]}}